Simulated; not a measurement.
{"formula": "Hg2Sn3S8", "space_group": "C2/m", "property": "spin–orbit splittings at the band edges", "method": {"name": "r²SCAN with spin–orbit coupling", "program": "dft", "known_error": "In our tests on 11 semiconductors with no atom heavier than tellurium, r²SCAN's split-off energies were typically 5% under the measured ones (in Carrier and Wei, arXiv:cond-mat/0403409), while its gaps are usually too narrow, and its spin splittings have had only one test against measurement (Sakano et al., arXiv:1205.3005)."}, "notes": ["The bands, and so the gap, were made self-consistent with spin–orbit coupling, with no atom moved.", "The crystal has an inversion, which with time reversal keeps every level twofold, so no band's spins are split.", "Coordinates of k are in the reciprocal axes of the conventional cell.", "The remaining notes are on the crystal's structure and ground state.", "Without spin–orbit coupling, a narrow gap in r²SCAN+rVV10 of a compound of Sb, Te, Hg or Tl can be too wide as well as too narrow."], "structure": {"cell": {"a": 12.997, "b": 7.586, "c": 6.511, "beta": 110.62}, "sites": [["Hg", "4i", 0.3652, 0, 0.9049], ["Sn", "2a", 0, 0, 0], ["Sn", "4h", 0, 0.2539, 0.5], ["S", "4i", 0.1179, 0, 0.7526], ["S", "4i", 0.3713, 0, 0.2889], ["S", "8j", 0.124, 0.2192, 0.2745]], "relaxed_in": "r²SCAN+rVV10", "starting_structure": "a calculated one from the Alexandria database"}, "values": {"r²SCAN_gap_without_the_coupling_eV": 1.03, "r²SCAN_gap_with_the_coupling_eV": 1.03, "valence_top_at": "near k = (0.65, 0, 0.13)", "conduction_bottom_at": "Γ", "valence_spin_splitting_meV": 0, "valence_spin_splitting_coefficient_α_eV_Å": 0, "conduction_spin_splitting_meV": 0, "conduction_spin_splitting_coefficient_α_eV_Å": 0}, "ground_state": {"method": "r²SCAN+rVV10", "program": "dft", "energy_above_hull_meV_per_atom": 29, "magnetic_order": "none"}, "notes_on_the_results": {"notes": ["Without the coupling, neither edge is a threefold level that lies clear of the other bands, so no split-off energy is given."]}, "run_times": {"this_property": ["r²SCAN single point, 2 runs (13 atoms): 10 s (32 k-points) and 22 s (135 k-points) on 4 vCPUs (Intel Xeon 6975P-C).", "r²SCAN single point with band energies, 2 runs (13 atoms, 32 k-points): 11 s (bands at 20 k-points) and 29 s (bands at 81 k-points) on 4 vCPUs (Intel Xeon 6975P-C).", "r²SCAN+SOC single point with band energies (13 atoms, 32 k-points, with a search for the band edges over many further k-points): 21 s on 16 vCPUs (Intel Xeon).", "Together these used 10 vCPU-minutes."]}}